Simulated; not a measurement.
{"material": "amorphous SiO₂/largely crystalline HfO₂ with an oxide layer of 50% C and 50% Ca", "family": "dipole layers between amorphous silica and largely crystalline hafnia", "design": {"dopant": "C", "codopant": "Ca", "share": 50}, "added_cations_1e14_per_cm2": {"C": 3.63, "Ca": 3.63}, "method": "Learned potentials made this structure. NEP89 quenched the two films, and PET-MAD relaxed them, and then, with every mass set to 25 u, melted the middle of the stack at 5000 K, held it at 3200 K for 4.5 ps, cooled it to 1400 K in 9 ps and then to 100 K, and relaxed it. r²SCAN at 500 eV (PAW, Γ point, dipole correction) then relaxed it for up to 12 steps, towards 0.12 eV/Å. Atoms tagged 0 stayed where the potentials put them, and those tagged 2 moved as one body. The undoped stacks' and crystalline oxides' values were calculated beforehand in the DFT code, with the same PAW files. A threshold shift is the vacuum step of a blank, which is the same stack with a layer of HfO₂, less this stack's. In trials with C alone, no chain of bonds joined the silica to the hafnia in 12 of 16 cells. The shift of such a cell is that of two separate faces with the oxide between them, and not of a bonded gate stack. About half of the carbon was free CO₂.", "check_against_measurements": "This method missed its check: for six elements, differences between mean shifts were 0.32 V off, where 0.25 was allowed and predicting no change gives 0.44. That supports a large change's direction, and not its size. The other quantities are unchecked. No measured shift was compared for C. No measured shift was compared for Ca.", "limits": "There is no silicon channel, gate metal or fixed charge, and the layer was put at the interface by hand. The potentials have no explicit long-range electrostatics. PET-MAD's energies favour large dipoles more than r²SCAN's do, so it probably exaggerates differences between layers. The slab's free faces can set its gap. The melt's height is fixed by an assumed volume for each oxide, which the added thickness mostly repeats.", "note": "This is one small glass. Its step scatters from glass to glass by 0.6 to 1.2 V, depending on the layer, so only the mean of many is a prediction. A state's shares are as the DFT code divides it among the atoms, and another division would give other shares.", "zero_of_the_shifts": "The blank only adds HfO₂ to HfO₂, which should shift nothing, yet its vacuum step lies 0.26 ± 0.05 V from that of the stack with no layer, for an unknown cause. So the zero of these shifts is unsure by about that much, and those from the blank were mostly more negative than the measured ones.", "threshold_shift_of_all_cells_V": {"mean": -0.777, "standard_error": 0.092, "cells": 124, "mean_from_the_stack_with_no_layer": -0.517}, "r2SCAN": {"vacuum_step_hafnia_less_silica_eV": -1.978, "slab_gap_eV": 3.232, "highest_filled_state_shares": {"O": 0.95, "Si": 0.04, "Hf": 0.0, "C": 0.0, "Ca": 0.02}, "lowest_empty_state_shares": {"O": 0.39, "Si": 0.0, "Hf": 0.61, "C": 0.0, "Ca": 0.0}, "threshold_shift_V": 0.561, "largest_force_left_eV_per_angstrom": 0.367, "dopants": {"C": {"effective_coordination_number": 2.61, "oxygen_bond_angstrom": 1.248, "share_of_its_oxygens_on_Si": 0.0, "share_of_its_oxygens_on_Hf": 0.55}, "Ca": {"effective_coordination_number": 5.63, "oxygen_bond_angstrom": 2.396, "share_of_its_oxygens_on_Si": 0.28, "share_of_its_oxygens_on_Hf": 0.61}}, "Si_O_Si_bridges": 45, "oxygens_on_one_Si": 6, "O_O_bonds": 0}, "structure_from_the_learned_potentials": {"cell_angstrom": [10.5, 10.5, 30.0], "elements": "O O O O O O Si O O O O O Si Si O O Si O O Si O O Si Si O O O Si O Si Si O O O O O Si O O O Si O O Si Si Si O Si Si Si Si Si O O Si Si O O O O O Si O O Si O O O O O O O Hf O Hf Hf O Hf Hf Hf O Hf O O O O O O O Hf Hf O Hf Hf O O O O Hf O O O Hf O O O O Hf O O O O O Hf O O O Hf Hf Hf O Hf O O O Hf Hf O O O O O O O O O O Hf Hf O O O Hf O C Ca O Ca O Ca O C O O O C O O C O O O O Ca", "tags": "11011101000011110100001111110101011001101010001011111001111110011000000121112121222212212121211121221121211211122111211112222122112212222121112211111111111111111111", "positions_angstrom": [[1.072, 0.904, 12.294], [3.404, 0.053, 12.897], [5.738, 10.232, 6.549], [5.646, 6.314, 14.346], [3.478, 5.401, 13.136], [4.442, 1.481, 10.862], [6.43, 6.566, 7.777], [1.398, 6.007, 11.768], [1.25, 0.537, 7.662], [0.655, 1.933, 5.542], [3.642, 8.702, 6.987], [6.142, 5.999, 9.299], [6.226, 3.233, 13.218], [4.766, 6.298, 10.195], [10.084, 1.237, 9.294], [5.905, 10.357, 12.194], [0.728, 7.141, 8.178], [2.291, 2.058, 9.574], [9.621, 7.134, 5.631], [8.644, 1.46, 8.516], [10.139, 5.967, 7.936], [3.02, 0.403, 5.869], [5.023, 5.856, 12.916], [7.433, 10.078, 12.582], [8.283, 5.96, 13.181], [7.929, 2.296, 9.758], [9.79, 7.542, 11.735], [2.609, 4.945, 11.824], [0.461, 9.756, 5.436], [6.322, 5.331, 15.446], [0.999, 1.764, 8.699], [3.652, 5.107, 10.535], [2.16, 6.698, 7.526], [0.982, 7.506, 9.729], [7.554, 2.713, 12.486], [4.944, 6.432, 7.063], [1.363, 0.512, 6.046], [9.926, 2.756, 11.55], [0.695, 10.3, 15.191], [7.773, 0.113, 8.29], [3.4, 0.89, 9.789], [8.379, 9.39, 6.12], [6.495, 3.763, 14.772], [7.14, 9.61, 7.177], [4.124, 10.233, 6.926], [3.674, 7.267, 7.698], [5.097, 2.085, 13.345], [10.28, 2.947, 6.526], [0.821, 7.455, 11.338], [8.706, 7.459, 12.953], [2.091, 10.177, 12.0], [8.481, 2.055, 11.301], [0.331, 2.842, 14.037], [0.056, 8.493, 7.583], [9.87, 8.713, 6.13], [4.694, 0.868, 12.354], [7.57, 8.495, 12.403], [1.55, 8.671, 12.167], [5.755, 4.509, 12.389], [1.961, 3.468, 12.007], [8.426, 0.455, 11.617], [9.252, 5.818, 6.579], [8.962, 2.128, 7.064], [5.148, 6.891, 11.669], [0.725, 2.496, 12.521], [9.746, 4.379, 5.935], [3.961, 7.389, 9.293], [6.796, 8.162, 7.84], [7.65, 5.815, 6.985], [4.055, 0.388, 8.42], [0.745, 3.134, 7.842], [2.582, 10.166, 10.445], [5.3, 6.641, 23.034], [0.043, 1.64, 18.823], [5.571, 0.324, 19.289], [10.421, 2.839, 20.435], [5.3, 2.757, 24.507], [6.984, 8.053, 20.4], [3.55, 4.053, 24.137], [1.654, 0.216, 19.248], [1.8, 2.758, 24.509], [7.051, 9.304, 24.134], [0.05, 0.274, 22.748], [7.05, 2.803, 22.552], [8.816, 1.568, 20.959], [5.303, 8.009, 24.505], [5.3, 10.45, 24.559], [1.5, 0.011, 17.214], [3.548, 2.802, 22.552], [2.038, 5.73, 19.123], [3.55, 9.304, 24.134], [6.885, 7.074, 18.654], [7.048, 4.053, 24.137], [9.17, 9.917, 15.282], [1.85, 9.278, 20.653], [1.907, 6.807, 20.915], [3.55, 0.275, 22.745], [1.81, 1.561, 20.885], [8.798, 6.64, 23.035], [0.054, 8.054, 22.548], [8.833, 9.175, 17.075], [7.275, 1.657, 18.81], [0.05, 9.301, 24.136], [2.904, 2.026, 18.624], [3.551, 5.526, 22.748], [1.993, 8.65, 16.054], [5.222, 1.831, 20.701], [1.8, 6.639, 23.032], [9.256, 8.168, 14.345], [4.711, 9.229, 15.145], [0.308, 6.766, 18.858], [8.801, 8.008, 24.506], [8.8, 10.45, 24.564], [7.312, 2.962, 20.411], [7.363, 9.76, 19.365], [5.339, 5.187, 16.744], [0.051, 2.801, 22.555], [8.889, 0.308, 18.361], [0.17, 7.994, 20.416], [3.324, 2.975, 20.448], [10.298, 9.65, 19.35], [5.301, 1.39, 23.034], [3.551, 8.053, 22.55], [1.8, 5.199, 24.56], [5.3, 5.199, 24.561], [5.364, 5.78, 18.67], [1.8, 1.39, 23.036], [8.802, 2.759, 24.509], [8.936, 4.071, 20.221], [6.465, 4.187, 19.111], [8.796, 5.199, 24.563], [7.049, 5.526, 22.747], [3.591, 7.067, 18.8], [7.054, 8.054, 22.549], [1.8, 8.008, 24.503], [7.053, 0.278, 22.746], [1.801, 10.449, 24.562], [3.646, 8.342, 20.414], [0.049, 4.053, 24.138], [3.847, 4.578, 19.464], [5.318, 6.818, 20.83], [5.367, 9.405, 20.754], [8.802, 1.391, 23.038], [0.048, 5.526, 22.749], [1.452, 9.714, 16.144], [9.397, 4.662, 14.446], [5.767, 9.794, 17.122], [8.957, 6.935, 17.323], [1.547, 4.085, 20.303], [0.722, 2.043, 16.158], [8.931, 1.192, 16.542], [3.654, 2.042, 17.489], [7.786, 5.504, 16.054], [3.12, 2.235, 16.411], [1.611, 4.841, 17.337], [0.487, 4.952, 16.674], [7.708, 0.039, 14.119], [10.165, 3.964, 16.729], [5.217, 9.516, 16.126], [0.214, 5.977, 15.999], [4.911, 1.819, 17.698], [8.805, 7.282, 20.888], [3.661, 10.042, 19.076], [7.0, 3.031, 17.046]]}, "structure_after_r2SCAN": {"cell_angstrom": [10.5, 10.5, 30.0], "elements": "O O O O O O Si O O O O O Si Si O O Si O O Si O O Si Si O O O Si O Si Si O O O O O Si O O O Si O O Si Si Si O Si Si Si Si Si O O Si Si O O O O O Si O O Si O O O O O O O Hf O Hf Hf O Hf Hf Hf O Hf O O O O O O O Hf Hf O Hf Hf O O O O Hf O O O Hf O O O O Hf O O O O O Hf O O O Hf Hf Hf O Hf O O O Hf Hf O O O O O O O O O O Hf Hf O O O Hf O C Ca O Ca O Ca O C O O O C O O C O O O O Ca", "tags": "11011101000011110100001111110101011001101010001011111001111110011000000121112121222212212121211121221121211211122111211112222122112212222121112211111111111111111111", "positions_angstrom": [[1.209, 0.731, 12.266], [3.568, -0.097, 12.864], [5.738, 10.232, 6.549], [5.85, 6.126, 14.275], [3.601, 5.266, 13.102], [4.49, 1.401, 10.853], [6.43, 6.566, 7.777], [1.468, 5.856, 11.748], [1.25, 0.537, 7.662], [0.655, 1.933, 5.542], [3.642, 8.702, 6.987], [6.142, 5.999, 9.299], [6.372, 3.09, 13.15], [4.777, 6.284, 10.178], [10.089, 1.222, 9.288], [6.075, 10.278, 12.108], [0.728, 7.141, 8.178], [2.278, 1.995, 9.612], [9.621, 7.134, 5.631], [8.644, 1.46, 8.516], [10.139, 5.967, 7.936], [3.02, 0.403, 5.869], [5.151, 5.712, 12.872], [7.596, 9.978, 12.519], [8.415, 5.815, 13.077], [7.983, 2.294, 9.78], [9.95, 7.511, 11.818], [2.715, 4.828, 11.799], [0.461, 9.756, 5.436], [6.579, 5.127, 15.337], [0.999, 1.764, 8.699], [3.707, 5.052, 10.488], [2.16, 6.698, 7.526], [1.005, 7.446, 9.736], [7.721, 2.584, 12.455], [4.944, 6.432, 7.063], [1.363, 0.512, 6.046], [10.083, 2.639, 11.571], [1.015, 10.082, 15.014], [7.773, 0.113, 8.29], [3.413, 0.846, 9.795], [8.379, 9.39, 6.12], [6.739, 3.578, 14.679], [7.14, 9.61, 7.177], [4.124, 10.233, 6.926], [3.674, 7.267, 7.698], [5.245, 1.95, 13.3], [10.28, 2.947, 6.526], [0.945, 7.338, 11.344], [8.82, 7.33, 12.966], [2.251, 10.014, 11.984], [8.636, 1.946, 11.26], [0.574, 2.638, 14.021], [0.056, 8.493, 7.583], [9.87, 8.713, 6.13], [4.832, 0.746, 12.305], [7.7, 8.384, 12.418], [1.767, 8.495, 12.162], [5.867, 4.361, 12.325], [2.117, 3.331, 11.979], [8.582, 0.335, 11.524], [9.252, 5.818, 6.579], [8.962, 2.128, 7.064], [5.208, 6.8, 11.665], [0.913, 2.325, 12.488], [9.746, 4.379, 5.935], [3.961, 7.389, 9.293], [6.796, 8.162, 7.84], [7.65, 5.815, 6.985], [4.055, 0.388, 8.42], [0.745, 3.134, 7.842], [2.671, 10.063, 10.419], [5.833, 6.29, 22.783], [0.615, 1.353, 18.562], [6.08, 0.003, 19.05], [10.957, 2.518, 20.195], [5.832, 2.406, 24.256], [7.518, 7.744, 20.152], [4.083, 3.702, 23.886], [2.19, -0.125, 19.002], [2.333, 2.406, 24.259], [7.584, 8.953, 23.884], [0.583, -0.077, 22.498], [7.583, 2.452, 22.302], [9.359, 1.212, 20.684], [5.835, 7.658, 24.254], [5.833, 10.098, 24.308], [2.052, -0.3, 16.947], [4.081, 2.451, 22.302], [2.504, 5.382, 18.855], [4.083, 8.952, 23.884], [7.389, 6.805, 18.416], [7.581, 3.702, 23.886], [9.476, 9.835, 15.143], [2.367, 8.93, 20.413], [2.398, 6.438, 20.655], [4.083, -0.076, 22.495], [2.335, 1.219, 20.645], [9.331, 6.288, 22.784], [0.586, 7.702, 22.298], [9.286, 9.036, 16.924], [7.763, 1.387, 18.58], [0.583, 8.95, 23.885], [3.439, 1.68, 18.397], [4.084, 5.175, 22.497], [2.033, 8.228, 15.847], [5.747, 1.495, 20.47], [2.332, 6.288, 22.782], [9.343, 7.945, 14.419], [4.976, 9.087, 15.006], [0.832, 6.492, 18.565], [9.333, 7.657, 24.255], [9.332, 10.099, 24.313], [7.823, 2.648, 20.17], [7.893, 9.49, 19.206], [5.62, 5.013, 16.628], [0.584, 2.45, 22.304], [9.398, 0.076, 18.245], [0.681, 7.659, 20.149], [3.842, 2.642, 20.194], [10.823, 9.358, 19.139], [5.834, 1.039, 22.784], [4.084, 7.701, 22.3], [2.333, 4.848, 24.31], [5.832, 4.848, 24.311], [5.863, 5.495, 18.526], [2.333, 1.038, 22.786], [9.334, 2.407, 24.259], [9.466, 3.728, 19.975], [6.987, 3.911, 18.925], [9.329, 4.848, 24.312], [7.582, 5.174, 22.497], [4.053, 6.73, 18.573], [7.586, 7.703, 22.299], [2.332, 7.656, 24.253], [7.585, -0.074, 22.496], [2.334, 10.097, 24.312], [4.152, 8.003, 20.165], [0.582, 3.702, 23.888], [4.331, 4.238, 19.209], [5.844, 6.477, 20.593], [5.873, 9.057, 20.506], [9.335, 1.039, 22.787], [0.581, 5.174, 22.498], [1.737, 9.393, 15.934], [9.598, 4.429, 14.17], [6.268, 9.298, 16.924], [9.391, 6.815, 16.862], [2.069, 3.758, 20.087], [1.231, 1.834, 16.074], [9.378, 1.018, 16.409], [4.189, 1.69, 17.244], [8.08, 5.281, 15.878], [3.645, 1.976, 16.191], [1.791, 4.313, 17.192], [0.678, 4.523, 16.533], [7.951, -0.051, 14.037], [10.266, 3.616, 16.626], [5.601, 9.203, 15.959], [0.524, 5.519, 15.78], [5.417, 1.367, 17.432], [9.332, 6.943, 20.649], [4.173, 9.686, 18.842], [7.912, 2.881, 16.818]]}, "run_times": ["melt and quench of 2 cells with the learned potential PET-MAD, 64 runs (164 atoms): 2,156 to 4,932 s each on 4 vCPUs (AMD EPYC, Intel Xeon).", "r²SCAN relaxation, 125 runs (164 atoms): 141 to 1,114 s each on 16 vCPUs (AMD EPYC, Intel Xeon).", "HSE06 single point, 4 runs (164 atoms): 451 to 696 s each on 16 vCPUs (AMD EPYC)."]}